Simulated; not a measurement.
{"formula": "Na6I5Br", "space_group": "C2/m", "property": "relaxed structure and formation energy", "method": {"name": "r²SCAN+rVV10", "program": "our DFT code"}, "notes": ["A learned potential took the relaxation's first steps, and DFT finished it. No distortion of lower symmetry was looked for, except any that an order of spins or orbitals brings, so the crystal may be unstable against one.", "The values with spin–orbit coupling rest on a further run, with no atom moved. All the others leave it out. In our tests on six compounds, our DFT code and VASP differed by 0.01 eV per atom on average in the coupling's effect on the formation energy.", "The hull is built from a list of measured and predicted phases of these elements, in the same method. Most of those were relaxed by a learned potential and then loosely by DFT, which in a few left the potential's cell as it was.", "A label such as Na1 counts that element's sites, in the structure's order.", "The formation energy is relative to bcc Na, solid I₂ and solid Br₂.", "Our list of phases has no other structure of this formula, so none was compared.", "The gap of a halide in r²SCAN+rVV10 is typically 25 to 35% too narrow, by our tests.", "With spin–orbit coupling a gap in r²SCAN+rVV10 is usually too narrow, so it needn't be nearer the real one than the gap without."], "values": {"formation_energy_eV_per_atom": -1.52, "energy_above_hull_meV_per_atom": 7, "cohesive_energy_eV_per_atom": 2.82, "band_gap_eV": 4.38, "gap_is_direct": true, "least_direct_gap_eV": 4.38, "density_g_per_cm3": 3.74, "volume_Å3_per_atom": 31.52, "magnetic_order": "none", "formation_energy_with_spin_orbit_eV_per_atom": -1.507, "band_gap_with_spin_orbit_eV": 4.06, "least_direct_gap_with_spin_orbit_eV": 4.06, "dimensions_of_bonding": 3, "is_polar": false, "nearest_neighbours_Å": {"Na–Br": 3.04, "Na–I": 3.15}, "neighbours": {"Na1": "1 Br at 3.05 Å and 5 I (2 at 3.16, 2 at 3.18 and 1 at 3.27 Å) [NaBrI₅ octahedron]", "Na2": "1 Br at 3.04 Å and 5 I (2 at 3.15, 2 at 3.17 and 1 at 3.26 Å) [NaBrI₅ octahedron]", "I1": "6 Na (4 at 3.15 and 2 at 3.27 Å)", "I2": "6 Na (2 at 3.15, 2 at 3.16 and 2 at 3.26 Å)", "I3": "6 Na (4 at 3.17 and 2 at 3.18 Å)", "Br": "6 Na (4 at 3.04 and 2 at 3.05 Å)"}, "lowest_mixture_of_other_formulas": [{"formula": "NaI", "space_group": "Fm-3m", "share_of_atoms": 0.833, "formation_energy_eV_per_atom": -1.472, "structure_is_from": "the Materials Project"}, {"formula": "NaBr", "space_group": "Fm-3m", "share_of_atoms": 0.167, "formation_energy_eV_per_atom": -1.8, "structure_is_from": "the Materials Project"}], "energy_above_that_mixture_meV_per_atom": 7}, "structure": {"cell": {"a": 7.741, "b": 13.402, "c": 7.735, "beta": 109.5}, "sites": [["Na", "4i", 0.2613, 0, 0.7437], ["Na", "8j", 0.2409, 0.34, 0.743], ["I", "2a", 0, 0, 0], ["I", "4g", 0, 0.3319, 0], ["I", "4h", 0, 0.1666, 0.5], ["Br", "2d", 0, 0.5, 0.5]], "relaxed_in": "r²SCAN+rVV10", "before_relaxation": {"source": "a calculated one from the Alexandria database", "space_group": "C2/m", "cell": {"a": 7.883, "b": 13.68, "c": 7.917, "beta": 109.41}, "sites": [["Na", "4i", 0.2607, 0, 0.743], ["Na", "8j", 0.2413, 0.3399, 0.7428], ["I", "2a", 0, 0, 0], ["I", "4g", 0, 0.3326, 0], ["I", "4h", 0, 0.1668, 0.5], ["Br", "2d", 0, 0.5, 0.5]]}}, "notes_on_the_results": {"notes": ["Through its 5 I and 1 Br, each Na shares edges with 12 Na, and corners with 6 Na (Na–Br/I–Na 176 to 180°).", "The relaxed crystal is itself among the listed phases, one from Alexandria.", "No moments survive from a start with parallel spins.", "The band gap is direct, at Γ."], "on_the_method": {"known_error": "On compounds with a large volume per atom in our tests, it missed measured formation enthalpies by 0.06 eV per atom and volumes by 1.7% on average. Its competing phases and elements may have used any of our builds. Put on one zero, their energies agreed within 0.13 meV per atom in nine of ten, but about one magnetic run in fifty ended in another state."}}, "run_times": {"relaxation_and_ground_state": ["The learned potential PET-MAD, first guess at the structure, which DFT may not use (12 atoms): 11 s on 4 vCPUs (AMD EPYC).", "Our DFT code, r²SCAN+rVV10 single point, 2 runs (12 atoms, 3×3×3 k-mesh): 14 s and 26 s (spin-polarised) on 4 vCPUs (Intel Xeon).", "Our DFT code, r²SCAN+rVV10 single point (12 atoms, 5×5×5 k-mesh): 10 s on 16 vCPUs (Intel Xeon).", "Our DFT code, r²SCAN+rVV10 relaxation (12 atoms, 3×3×3 k-mesh, 4 steps): 9 s on 16 vCPUs (Intel Xeon).", "Our DFT code, r²SCAN+rVV10 single point with band energies (12 atoms, 3×3×3 k-mesh, bands at 80 k-points): 15 s on 16 vCPUs (Intel Xeon).", "Our DFT code, r²SCAN+rVV10 single point with band energies (12 atoms, 3×3×3 k-mesh, bands at 11 k-points): 16 s on 4 vCPUs (Intel Xeon).", "Our DFT code, r²SCAN+rVV10+SOC single point with band energies, 2 runs (12 atoms, 3×3×3 k-mesh): 13 s (bands at 10 k-points) and 20 s (with a search for the band edges over many further k-points) on 16 vCPUs (Intel Xeon).", "Together these used 22 vCPU-minutes."]}}